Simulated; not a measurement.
{"formula": "LaFeSi", "space_group": "Pnma", "property": "orbital make-up of the electronic states", "method": {"name": "r²SCAN, with Löwdin's projections of the states", "program": "our DFT code", "known_error": "In our tests on 61 crystals, our DFT code and VASP agreed within 0.05 eV on a centre and 1 point on a share nine times in ten, but another choice of orbitals often changes a share by 10 to 60% of itself, and typically moves a centre by 0.1 eV, or by 0.3 for an early metal's d and 0.7 for a metal's p."}, "notes": ["Our DFT code projects the states on free atoms' orbitals, made orthogonal by Löwdin's method, and our own script averages over energy, so counts and shares are approximate.", "A shell's centre is the mean energy of the middle 80% of its filled states, over all its element's atoms, and its marks are the means around their 10% and 90% points. Its count includes its share of the bonds, so a formally empty shell has one too.", "Energies are from the Fermi level, and states are counted down to −12 eV, or −17 for La 5d and Si 3p. A shell may have gaps between its marks, so its centre is a mean and needn't be a level. Weight in a distant band can pull a mark far out, and the centre too.", "Densities of states are of both spins, and are converged to about 5%, except beside narrow peaks and in dips. Those at the Fermi level are averaged over about 0.1 eV, so beside a steep edge they take in its tail.", "The rest of the states lies in shells that aren't named, such as most elements' outer s, or in no orbital, as between the atoms. Most metals' empty p shells aren't projected on, so their neighbours' counts and shares take in part of that weight.", "The d shell of La is wide enough to take in part of the neighbours' states, so its weight in the filled states and at the Fermi level can be too high.", "The f shell of La is empty in the free atom, so its count is mixed in from other states, and its weight in the filled states and at the Fermi level depends much on the projection.", "The remaining notes are on the crystal's structure and ground state.", "r²SCAN puts the magnetic metals Cr, Fe and Co too low in energy beside many of their compounds, so one that has been made can seem unstable, most of all where that element is among its competing phases.", "r²SCAN can give a metal moments that are too large, or that the real one lacks, and can choose the wrong order."], "caution": "The crystal's structure or ground state is in some doubt; see the notes after the results.", "values": {"filled_shells": {"La 5d": {"electrons_per_atom": 2.5, "centre_eV": -2.44, "lower_mark_eV": -6.9, "upper_mark_eV": -0.4}, "La 4f": {"electrons_per_atom": 0.2, "centre_eV": -1.69, "lower_mark_eV": -4.4, "upper_mark_eV": -0.3}, "Fe 3d": {"electrons_per_atom": 6.7, "centre_eV": -2.47, "lower_mark_eV": -3.8, "upper_mark_eV": -0.6}, "Si 3p": {"electrons_per_atom": 3.0, "centre_eV": -2.63, "lower_mark_eV": -4.5, "upper_mark_eV": -1.0}}, "states_at_the_fermi_level_per_eV_per_atom": 0.53, "mean_states_per_eV_per_atom_in_ranges_from_the_fermi_level": {"−1.5 to 0 eV": 0.84, "−0.3 to 0 eV": 0.58, "0 to 0.3 eV": 0.54, "0 to 1.5 eV": 0.72}, "shares_at_the_fermi_level_percent": {"Fe 3d": 49, "La 5d": 28, "Si 3p": 10, "La 4f": 5, "the rest": 8}, "states_at_the_fermi_level_per_eV_per_atom_of_its_element": {"La 5d": 0.45, "La 4f": 0.075, "Fe 3d": 0.77, "Si 3p": 0.16}}, "structure": {"cell": {"a": 7.548, "b": 4.495, "c": 6.92}, "sites": [["La", "4c", 0.0228, 0.25, 0.1785], ["Fe", "4c", 0.3533, 0.25, 0.9271], ["Si", "4c", 0.1836, 0.25, 0.6079]], "relaxed_in": "r²SCAN", "starting_structure": "a guess, made by putting other elements into a known structure and scaling its cell"}, "ground_state": {"method": "r²SCAN", "program": "our DFT code", "energy_above_hull_meV_per_atom": 152, "magnetic_order": "antiferromagnetic"}, "notes_on_the_results": {"notes": ["Within 1.5 eV of the Fermi level the density of states, per eV and atom and averaged over about 0.1 eV, is highest (1.07) at −0.80 eV. Within 1.5 eV of the Fermi level it is lowest (0.48) at +0.95 eV.", "The remaining notes are on the crystal's structure and ground state.", "Another structure of this formula, one from the Materials Project in space group P4/nmm, lies 87 meV per atom below the crystal.", "In its magnetic order, a distortion shifts atoms by up to 0.01 Å, which is averaged out in the structure that is given."]}, "run_times": {"this_property": ["Our DFT code, r²SCAN single point with density of states (24 atoms, 5×5×5 k-mesh, 9×9×9 k-mesh for the density of states, spin-polarised): 9.9 min on 16 vCPUs (Intel Xeon)."]}}